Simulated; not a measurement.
{"formula": "CaZrO3", "space_group": "Pnma", "property": "relaxed structure and ground state", "method": {"name": "r²SCAN+D3", "program": "dft", "in_general": "The crystal is relaxed with density functional theory in a plane-wave PAW code, using r²SCAN+D3, with spin. That is r²SCAN, a meta-GGA functional, with the D3(BJ) correction for dispersion forces. DFT starts from a learned potential's guess (PET-MAD or PET-OMat) where that lies near the starting structure, and from the starting structure too where the guess goes far. A few collinear magnetic orders are tried wherever a moment survives, and the relaxation keeps the starting symmetry unless such an order lowers it. All this is at 0 K, for perfectly ordered crystals, without zero-point energy, spin–orbit coupling or a Hubbard U. D3 adds an attraction between pairs of atoms, whose strength goes by their elements and their numbers of neighbours. It is used with Becke–Johnson damping and without its three-body term. D4 has one, but its pair terms differ too, since they depend on charges and have other fitted numbers. In the binding between layers, chains or molecules, that difference outweighed the triples in about half of 38 crystals that we compared. For some elements the pairs' strength can change abruptly with the number of neighbours, which put steps of up to 75 meV per atom in the energies of their measured crystals as we scaled the cells. Such steps turned up with Cr, Mn, Fe, Co, Ni, Ge, Mo, Tc, Ru, Pd, In, Sn, W, Re, Tl and Pb, though seldom with some of them."}, "values": {"volume_Å3_per_atom": 12.78, "density_g_per_cm3": 4.66, "formation_energy_eV_per_atom": -3.642, "band_gap_eV": 4.6, "least_direct_gap_eV": 4.6, "magnetic_order": "none"}, "structure": {"cell": {"a": 5.755, "b": 7.986, "c": 5.56}, "sites": [["Ca", "4c", 0.0523, 0.25, 0.4861], ["Zr", "4a", 0, 0, 0], ["O", "4c", 0.458, 0.25, 0.6088], ["O", "8d", 0.1996, 0.5577, 0.6968]], "relaxed_in": "r²SCAN+D3", "starting_structure": "a measured one from the Crystallography Open Database", "before_relaxation": {"space_group": "Pnma", "cell": {"a": 5.759, "b": 8.007, "c": 5.583}, "sites": [["Ca", "4c", 0.0495, 0.25, 0.4878], ["Zr", "4a", 0, 0, 0], ["O", "4c", 0.4599, 0.25, 0.6044], ["O", "8d", 0.2, 0.5554, 0.6976]]}}, "measured": ["Measured at an unlisted temperature: a = 5.759 Å, b = 8.007 Å and c = 5.583 Å (Levin et al., Journal of Solid State Chemistry 175, 170, 2003; COD 1532747). The relaxed volume is 0.7% smaller. In the measured cell, the relaxed fractional coordinates put every atom within 0.03 Å of its measured place."], "notes_on_the_results": {"notes": ["Relaxed CaZrO₃: space group Pnma, 20 atoms in the primitive cell, 12.78 Å³ per atom, 4.66 g/cm³", "Neighbours: Ca has 8 O at 2.32 to 2.85 Å [1 more O at 3.35 Å]. Zr has 6 O (2 at 2.09 and 4 at 2.10 Å) [ZrO₆ octahedron]. O1 has 2 Zr at 2.10 Å (144° apart) and 2 Ca at 2.32 and 2.43 Å. O2 has 2 Zr at 2.09 and 2.10 Å (146° apart) and 3 Ca (1 at 2.34, 1 at 2.64 and 1 at 2.85 Å). The shortest Ca–Zr distance is 3.26 Å, Ca–Ca 3.90 Å and Zr–Zr 3.99 Å.", "Formation energy: −3.642 eV per atom, from fcc Ca (space group Fm-3m), ω-Zr (space group P6/mmm; r²SCAN+D3 puts this form 16 meV per atom lower than hcp Zr) and O₂ molecules.", "Magnetism: no moments survive from a start with parallel spins.", "Band gap (r²SCAN+D3): 4.60 eV, direct, at Γ."]}, "run_times": {"this_calculation": ["r²SCAN+D3 single point, 2 runs (20 atoms): 10 s (36 k-points, spin-polarised) and 21 s (150 k-points) on 4 vCPUs (AMD EPYC).", "r²SCAN+D3 relaxation (20 atoms, 36 k-points, 5 steps): 15 s on 4 vCPUs (AMD EPYC).", "r²SCAN+D3 single point with band energies (20 atoms, 36 k-points, bands at 72 k-points): 8 s on 16 vCPUs (AMD EPYC).", "r²SCAN+D3 single point with band energies (20 atoms, 36 k-points, bands at 15 k-points): 8 s on 4 vCPUs (AMD EPYC).", "s-dftd3, D3 dispersion energies at several volumes (20 atoms): 1 s on 4 vCPUs (Intel Xeon).", "Together these used 5.8 vCPU-minutes."]}}